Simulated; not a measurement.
{"series": "added HF, on 4H-SiC(0001), with one H on each top Si atom", "what_changes": "the coverage", "about": "These values are gathered from the members' own records, and the series may have further members that aren't given here. A pair of members is compared in the methods that have both. The methods disagree on it if two put it in opposite orders, each by more than any stated margin, and it's otherwise too close to tell if one is within that margin. Signs are counted likewise. A percentage is null where the mean size is within the margin. Agreement between methods doesn't show that they're right.", "quantities": [{"quantity": "the mean energy of HF(g) → HF(surface, split or whole), in eV", "methods_and_checks": ["r²SCAN+rVV10, on the lowest structures that a search on learned potentials and DFT's relaxations found. A mean or a change counts from the starting surface. RPBE, rev-vdW-DF2 and HSE06 are single points on the r²SCAN+rVV10 structures and lattice, and of those only rev-vdW-DF2 has dispersion. The cell keeps the untreated lattice, so a modified layer can be strained. Energies have no zero-point, thermal or spin–orbit terms, and none is a barrier. Against measurements, r²SCAN+rVV10 overbound atoms on metals by a mean 12% of their bonds (28% for halogens), where RPBE erred by 5%, and its shifts of levels were off by 38%. Both missed our marks. No binding energy was checked on a semiconductor."], "members": [{"member": "1.0 per nm², or 1/12 for each (1×1) cell of the unreconstructed face", "note": "Back bonds broken in the cell: 1. Added atoms that lie beneath a neighbour: 0. Atoms other than H, N, O, S and halogens that lie over 1.2 Å from the starting places that they best match: 1 C (up to 1.3 Å). Still whole: 0 of the 1 HF. A whole HF that only dispersion holds didn't count, and would probably be lower.", "r²SCAN+rVV10": -0.03, "RPBE": 0.29, "rev-vdW-DF2": 0.04, "HSE06": 0.24}, {"member": "2.0 per nm², or 1/6 for each (1×1) cell of the unreconstructed face", "note": "Back bonds broken in the cell: 3. Added atoms that lie beneath a neighbour: 0. Atoms other than H, N, O, S and halogens that lie over 1.2 Å from the starting places that they best match: 1 Si (up to 3.8 Å; 1 lifted by over 1.5 Å, and at most 2.4). Still whole: 0 of the 2 HF. New bonds among the surface's own atoms: 1 Si–Si.", "r²SCAN+rVV10": -1.0, "RPBE": -0.58, "rev-vdW-DF2": -0.84, "HSE06": -0.77}, {"member": "3.1 per nm², or 1/4 for each (1×1) cell of the unreconstructed face", "note": "Back bonds broken in the cell: 5. Added atoms that lie beneath a neighbour: 0. Atoms other than H, N, O, S and halogens that lie over 1.2 Å from the starting places that they best match: 1 C (up to 3.9 Å; 1 lifted by over 1.5 Å, and at most 3.9) and 1 Si (up to 2.4 Å). Still whole: 0 of the 3 HF. New bonds among the surface's own atoms: 2 Si–Si.", "r²SCAN+rVV10": -1.04, "RPBE": -0.68, "rev-vdW-DF2": -0.89, "HSE06": -0.84}, {"member": "4.1 per nm², or 1/3 for each (1×1) cell of the unreconstructed face", "note": "Back bonds broken in the cell: 5. Added atoms that lie beneath a neighbour: 0. Atoms other than H, N, O, S and halogens that lie over 1.2 Å from the starting places that they best match: 1 C (up to 4.3 Å; 1 lifted by over 1.5 Å, and at most 2.5) and 1 Si (up to 3.2 Å; 1 lifted by over 1.5 Å, and at most 2.8). Still whole: 0 of the 4 HF. New bonds among the surface's own atoms: 1 C–Si.", "r²SCAN+rVV10": -1.1, "RPBE": -0.68, "rev-vdW-DF2": -0.94, "HSE06": -0.88}, {"member": "6.1 per nm², or 1/2 for each (1×1) cell of the unreconstructed face", "note": "Back bonds broken in the cell: 8. Added atoms that lie beneath a neighbour: 1. Atoms other than H, N, O, S and halogens that lie over 1.2 Å from the starting places that they best match: 1 C (up to 4.4 Å; 1 lifted by over 1.5 Å, and at most 2.5) and 3 Si (up to 3.9 Å; 2 lifted by over 1.5 Å, and at most 2.8). Still whole: 0 of the 6 HF. New bonds among the surface's own atoms: 1 C–Si and 1 Si–Si.", "r²SCAN+rVV10": -1.15, "RPBE": -0.72, "rev-vdW-DF2": -1.0, "HSE06": -0.91}], "agreement": {"margin": 0.03, "all methods": {"on_each_member's_sign": {"agree": 4, "disagree": 0, "too_close_to_tell": 1}, "on_each_pair's_order": {"agree": 8, "disagree": 0, "too_close_to_tell": 2}}, "RPBE against r²SCAN+rVV10": {"on_each_member's_sign": {"agree": 4, "disagree": 0, "too_close_to_tell": 1}, "on_each_pair's_order": {"agree": 9, "disagree": 0, "too_close_to_tell": 1}, "mean_difference": 0.39, "mean_absolute_difference_as_percent_of_the_mean_size": 45.1, "mean_absolute_difference_in_changes_between_members_as_percent_of_their_mean_size": 12.0}, "rev-vdW-DF2 against r²SCAN+rVV10": {"on_each_member's_sign": {"agree": 4, "disagree": 0, "too_close_to_tell": 1}, "on_each_pair's_order": {"agree": 10, "disagree": 0}, "mean_difference": 0.138, "mean_absolute_difference_as_percent_of_the_mean_size": 16.0, "mean_absolute_difference_in_changes_between_members_as_percent_of_their_mean_size": 8.1}, "HSE06 against r²SCAN+rVV10": {"on_each_member's_sign": {"agree": 4, "disagree": 0, "too_close_to_tell": 1}, "on_each_pair's_order": {"agree": 9, "disagree": 0, "too_close_to_tell": 1}, "mean_difference": 0.232, "mean_absolute_difference_as_percent_of_the_mean_size": 26.9, "mean_absolute_difference_in_changes_between_members_as_percent_of_their_mean_size": 6.8}}}, {"quantity": "the rise of the vacuum level over the slab's inside, in eV", "methods_and_checks": ["r²SCAN+rVV10, on the lowest structures that a search on learned potentials and DFT's relaxations found. A mean or a change counts from the starting surface. RPBE, rev-vdW-DF2 and HSE06 are single points on the r²SCAN+rVV10 structures and lattice, and of those only rev-vdW-DF2 has dispersion. The cell keeps the untreated lattice, so a modified layer can be strained. Energies have no zero-point, thermal or spin–orbit terms, and none is a barrier. Against measurements, r²SCAN+rVV10 overbound atoms on metals by a mean 12% of their bonds (28% for halogens), where RPBE erred by 5%, and its shifts of levels were off by 38%. Both missed our marks. No binding energy was checked on a semiconductor. A rebuilt layer's shift of levels depends on the structure that its search ended in, which all the methods share. In 76 such layers a second search moved it by a mean 22% (0.24 eV) in r²SCAN+rVV10, and by up to 2 eV, with a change of sign. It moved 78 plain overlayers' shifts by a mean 4%, and seven of those by 0.05 to 0.5 eV."], "members": [{"member": "1.0 per nm², or 1/12 for each (1×1) cell of the unreconstructed face", "r²SCAN+rVV10": 0.1, "RPBE": 0.09, "rev-vdW-DF2": 0.1, "HSE06": 0.12}, {"member": "2.0 per nm², or 1/6 for each (1×1) cell of the unreconstructed face", "r²SCAN+rVV10": 0.22, "RPBE": 0.22, "rev-vdW-DF2": 0.21, "HSE06": 0.26}, {"member": "3.1 per nm², or 1/4 for each (1×1) cell of the unreconstructed face", "r²SCAN+rVV10": 0.11, "RPBE": 0.09, "rev-vdW-DF2": 0.1, "HSE06": 0.16}, {"member": "4.1 per nm², or 1/3 for each (1×1) cell of the unreconstructed face", "r²SCAN+rVV10": 0.61, "RPBE": 0.59, "rev-vdW-DF2": 0.6, "HSE06": 0.68}, {"member": "6.1 per nm², or 1/2 for each (1×1) cell of the unreconstructed face", "r²SCAN+rVV10": 0.39, "RPBE": 0.38, "rev-vdW-DF2": 0.38, "HSE06": 0.46}], "agreement": {"margin": 0.03, "all methods": {"on_each_member's_sign": {"agree": 5, "disagree": 0}, "on_each_pair's_order": {"agree": 9, "disagree": 0, "too_close_to_tell": 1}}, "RPBE against r²SCAN+rVV10": {"on_each_member's_sign": {"agree": 5, "disagree": 0}, "on_each_pair's_order": {"agree": 9, "disagree": 0, "too_close_to_tell": 1}, "mean_difference": -0.012, "mean_absolute_difference_as_percent_of_the_mean_size": 4.2, "mean_absolute_difference_in_changes_between_members_as_percent_of_their_mean_size": 3.8}, "rev-vdW-DF2 against r²SCAN+rVV10": {"on_each_member's_sign": {"agree": 5, "disagree": 0}, "on_each_pair's_order": {"agree": 9, "disagree": 0, "too_close_to_tell": 1}, "mean_difference": -0.008, "mean_absolute_difference_as_percent_of_the_mean_size": 2.8, "mean_absolute_difference_in_changes_between_members_as_percent_of_their_mean_size": 1.5}, "HSE06 against r²SCAN+rVV10": {"on_each_member's_sign": {"agree": 5, "disagree": 0}, "on_each_pair's_order": {"agree": 9, "disagree": 0, "too_close_to_tell": 1}, "mean_difference": 0.05, "mean_absolute_difference_as_percent_of_the_mean_size": 17.5, "mean_absolute_difference_in_changes_between_members_as_percent_of_their_mean_size": 10.0}}}, {"quantity": "the energy to take off SiF(g), in eV"}, {"quantity": "the mean energy of HF(g) → HF(surface, split or whole), with the RPA, in eV", "methods_and_checks": ["r²SCAN+rVV10, as for the other mean energy. The RPA is exact exchange and the random-phase approximation's correlation on PBEsol's orbitals, in the DFT code, as single points without spin on the r²SCAN+rVV10 structures, and rSE adds renormalised single excitations. The slabs have one shifted k-point, or 2×2 where that needed a large correction, and 10 Å or more of vacuum, and the response a cutoff of 200 eV, with the DFT code's own corrections for the mesh and that cutoff. A 2×2 mesh moved three such energies by at most 2%, and six with large corrections by 1 to 22% (about 0.02 eV at most). 400 eV moved three on Si(100) by about 1%. These values haven't been checked against measurements."], "members": [{"member": "1.0 per nm², or 1/12 for each (1×1) cell of the unreconstructed face", "r²SCAN+rVV10": -0.03, "RPA": 0.21, "RPA+rSE": -0.08}, {"member": "2.0 per nm², or 1/6 for each (1×1) cell of the unreconstructed face", "r²SCAN+rVV10": -1.0, "RPA": -0.78, "RPA+rSE": -0.96}, {"member": "3.1 per nm², or 1/4 for each (1×1) cell of the unreconstructed face", "r²SCAN+rVV10": -1.04, "RPA": -0.81, "RPA+rSE": -1.0}, {"member": "4.1 per nm², or 1/3 for each (1×1) cell of the unreconstructed face", "r²SCAN+rVV10": -1.1, "RPA": -0.91, "RPA+rSE": -1.1}, {"member": "6.1 per nm², or 1/2 for each (1×1) cell of the unreconstructed face", "r²SCAN+rVV10": -1.15, "RPA": -0.96, "RPA+rSE": -1.14}], "agreement": {"margin": 0.03, "all methods": {"on_each_member's_sign": {"agree": 4, "disagree": 1}, "on_each_pair's_order": {"agree": 9, "disagree": 0, "too_close_to_tell": 1}}, "RPA against r²SCAN+rVV10": {"on_each_member's_sign": {"agree": 4, "disagree": 0, "too_close_to_tell": 1}, "on_each_pair's_order": {"agree": 9, "disagree": 0, "too_close_to_tell": 1}, "mean_difference": 0.214, "mean_absolute_difference_as_percent_of_the_mean_size": 24.8, "mean_absolute_difference_in_changes_between_members_as_percent_of_their_mean_size": 6.0}, "RPA+rSE against r²SCAN+rVV10": {"on_each_member's_sign": {"agree": 4, "disagree": 0, "too_close_to_tell": 1}, "on_each_pair's_order": {"agree": 10, "disagree": 0}, "mean_difference": 0.008, "mean_absolute_difference_as_percent_of_the_mean_size": 3.2, "mean_absolute_difference_in_changes_between_members_as_percent_of_their_mean_size": 9.4}}}]}